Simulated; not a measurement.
{"formula": "K2In2Te3", "space_group": "C2/m", "property": "spin–orbit splittings at the band edges", "method": {"name": "r²SCAN with spin–orbit coupling", "program": "dft", "known_error": "In our tests on 11 semiconductors with no atom heavier than tellurium, r²SCAN's split-off energies were typically 5% under the measured ones (in Carrier and Wei, arXiv:cond-mat/0403409), while its gaps are usually too narrow, and its spin splittings have had only one test against measurement (Sakano et al., arXiv:1205.3005)."}, "notes": ["The bands, and so the gap, were made self-consistent with spin–orbit coupling, with no atom moved.", "The crystal has an inversion, which with time reversal keeps every level twofold, so no band's spins are split.", "Coordinates of k are in the reciprocal axes of the conventional cell.", "The remaining notes are on the crystal's structure and ground state.", "The gap in r²SCAN+rVV10 is typically 20 to 30% too narrow, by our tests."], "values": {"r²SCAN_gap_without_the_coupling_eV": 1.35, "r²SCAN_gap_with_the_coupling_eV": 1.25, "valence_top_at": "zone-boundary point k = (0, 0, 0.5)", "conduction_bottom_at": "zone-boundary point k = (0, 0, 0.5)", "valence_spin_splitting_meV": 0, "valence_spin_splitting_coefficient_α_eV_Å": 0, "conduction_spin_splitting_meV": 0, "conduction_spin_splitting_coefficient_α_eV_Å": 0}, "structure": {"cell": {"a": 7.885, "b": 13.646, "c": 10.042, "beta": 105.11}, "sites": [["K", "2a", 0, 0, 0], ["K", "2d", 0, 0.5, 0.5], ["K", "4g", 0, 0.3356, 0], ["In", "8j", 0.0472, 0.1671, 0.6427], ["Te", "4i", 0.2511, 0, 0.7571], ["Te", "8j", 0.2462, 0.1672, 0.2408]], "relaxed_in": "r²SCAN+rVV10", "starting_structure": "a calculated one, made by putting other elements into a structure from the Materials Project or the Crystallography Open Database and relaxing it with the learned potential PET-OMat"}, "ground_state": {"method": "r²SCAN+rVV10", "program": "dft", "energy_above_hull_meV_per_atom": 0, "magnetic_order": "none"}, "notes_on_the_results": {"notes": ["Without the coupling, neither edge is a threefold level that lies clear of the other bands, so no split-off energy is given."]}, "run_times": {"this_property": ["r²SCAN single point, 2 runs (14 atoms): 10 s (18 k-points) and 69 s (96 k-points) on 4 vCPUs (Intel Xeon).", "r²SCAN single point with band energies, 2 runs (14 atoms, 18 k-points): 28 s (bands at 15 k-points) and 40 s (bands at 54 k-points) on 4 vCPUs (Intel Xeon).", "r²SCAN+SOC single point with band energies (14 atoms, 18 k-points, with a search for the band edges over many further k-points): 15 s on 16 vCPUs (AMD EPYC).", "Together these used 14 vCPU-minutes."]}}